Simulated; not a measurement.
{"formula": "MgCoIn4", "space_group": "I4/mcm", "property": "electric field gradients and quadrupole couplings", "method": {"name": "r²SCAN", "program": "dft", "known_error": "In our tests on 74 crystals, none a known magnet or with a U, 83 quadrupole couplings lay typically 10% from the measured ones, but small ones can be far off, and in four salts with nearly degenerate d orbitals Fe's Mössbauer splittings were mostly 1.6 to 3 times too large."}, "notes": ["The gradients are for atoms at rest. Vzz is the tensor's principal value of largest size. A coupling is the size of eQVzz/h, for the isotope's tabulated quadrupole moment Q (Stone, IAEA, INDC(NDS)-0833, 2021).", "Spin–orbit coupling is left out, which can move the gradients at and beside In. In our tests it moved some heavy elements' by next to nothing, and Bi's in Bi₂Se₃ by over half.", "The gradients are those of the magnetic state, whose order, uneven filling of the orbitals or slight distortion can give a site a gradient or an asymmetry that the structure's symmetry forbids. Where it makes a site's atoms differ, the largest is given. An NQR line leaves out the hyperfine field of that order, which would split it.", "The remaining notes are on the crystal's structure and ground state.", "r²SCAN puts the magnetic metals Cr, Fe and Co too low in energy beside many of their compounds, so one that has been made can seem unstable, most of all where that element is among its competing phases.", "r²SCAN can give a metal moments that are too large, or that the real one lacks, and can choose the wrong order."], "caution": "Some of these results are doubtful; see the notes after them.", "values": {"sites": {"Mg": {"Vzz_1e21_V_per_m2": -1.86, "asymmetry": 0.0, "isotope": "25Mg", "quadrupole_coupling_size_MHz": 8.95, "highest_NQR_line_MHz": 2.69}, "Co": {"Vzz_1e21_V_per_m2": 5.46, "asymmetry": 0.0, "isotope": "59Co", "quadrupole_coupling_size_MHz": 55.5, "highest_NQR_line_MHz": 11.9}, "In": {"Vzz_1e21_V_per_m2": -10.2, "asymmetry": 0.75, "Vzz_axis": "at right angles to c", "isotope": "115In", "quadrupole_coupling_size_MHz": 190, "highest_NQR_line_MHz": 30.2}}}, "structure": {"cell": {"a": 6.8, "c": 11.047}, "sites": [["Mg", "4c", 0, 0, 0], ["Co", "4a", 0, 0, 0.25], ["In", "16l", 0.1605, 0.6605, 0.1426]], "relaxed_in": "r²SCAN", "starting_structure": "a calculated one, made by putting other elements into a structure from the Materials Project or the Crystallography Open Database and relaxing it with the learned potential PET-OMat"}, "ground_state": {"method": "r²SCAN", "program": "dft", "energy_above_hull_meV_per_atom": 71, "magnetic_order": "antiferromagnetic"}, "notes_on_the_results": {"notes": ["By Löwdin's projections, In's p orbital along the axis of Vzz holds 0.87 electrons, and the two across it 0.66 each on average. These counts move charge from anions to cations, so they compare only between sites with like neighbours, and to about 0.03 electron. In our tests such counts followed large changes of a gradient, but not always those of about 10%.", "At Mg and Co, a coarser mesh of k-points may change the gradient by up to a quarter, or by 0.04 × 10²¹ V/m² where it is small."]}, "run_times": {"this_property": ["r²SCAN single point with electric field gradients, 2 runs (24 atoms, spin-polarised): 1.7 min (192 k-points) and 2.2 min (384 k-points) on 16 vCPUs (AMD EPYC).", "r²SCAN single point (24 atoms, 192 k-points, spin-polarised): 99 s on 16 vCPUs (AMD EPYC).", "Together these used 88 vCPU-minutes."]}}